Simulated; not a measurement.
{"formula": "InSe", "space_group": "R3m", "property": "relaxed structure and ground state", "method": {"name": "HSEsol", "program": "dft", "in_general": "The crystal is relaxed with density functional theory in a plane-wave PAW code, using HSEsol, a hybrid of PBEsol with a quarter of exact exchange at short range, with spin. DFT starts from a learned potential's guess (PET-MAD or PET-OMat) where that lies near the starting structure, and from the starting structure too where the guess goes far. A few collinear magnetic orders are tried wherever a moment survives, and the relaxation keeps the starting symmetry unless such an order lowers it. All this is at 0 K, for perfectly ordered crystals, without zero-point energy, spin–orbit coupling, a Hubbard U or long-range dispersion forces. Here r²SCAN relaxes each crystal first and searches its magnetic orders. HSEsol then relaxes it again on a coarser k-mesh, and its energy is corrected to the usual mesh by the change that r²SCAN shows between the two. In HSE06, where we tested it, that leaves an error of about 2 meV per atom in an insulator, and up to 20 in a metal. Where both functionals give a crystal no moments and a gap of over 0.15 eV, and r²SCAN shows that the coarser mesh displaces its structure, that is corrected in the same way.", "caveats": ["HSEsol keeps HSE06's screening length, which HSE06's authors chose partly by its agreement with 13 solids' measured band gaps, and this crystal may have been among them."]}, "structure": {"cell": {"a": 3.995, "c": 25.5}, "sites": [["In", "3a", 0, 0, 0], ["In", "3a", 0, 0, 0.1085], ["Se", "3a", 0, 0, 0.2843], ["Se", "3a", 0, 0, 0.4909]], "relaxed_in": "HSEsol", "starting_structure": "a calculated one from the Materials Project", "before_relaxation": {"space_group": "R3m", "cell": {"a": 4.047, "c": 25.826}, "sites": [["In", "3a", 0, 0, 0], ["In", "3a", 0, 0, 0.1085], ["Se", "3a", 0, 0, 0.2845], ["Se", "3a", 0, 0, 0.4906]]}}, "values": {"volume_Å3_per_atom": 29.37, "density_g_per_cm3": 5.48, "formation_energy_eV_per_atom": -0.624, "band_gap_eV": 1.19, "least_direct_gap_eV": 1.19, "magnetic_order": "none"}, "notes_on_the_results": {"notes": ["Relaxed InSe: space group R3m, 4 atoms in the primitive cell, 29.37 Å³ per atom, 5.48 g/cm³", "Neighbours: In1 has 3 Se at 2.62 Å and 1 In at 2.77 Å [InSe₃, with angles of 99°]. In2 has 3 Se at 2.62 Å and 1 In at 2.77 Å [InSe₃, with angles of 99°]. Se1 has 3 In at 2.62 Å. Se2 has 3 In at 2.62 Å.", "The strongest bonds, judged by their lengths, form layers, and the shortest contact between those is Se–Se at 3.97 Å.", "Formation energy: −0.624 eV per atom, from tetragonal In (space group I4/mmm) and trigonal Se (space group P3_121).", "Magnetism: no moments.", "r²SCAN had relaxed the crystal to 30.77 Å³ per atom.", "Band gap (HSEsol): 1.19 eV, direct, at the zone-boundary point k = (0, 0, 1.5). On this structure r²SCAN's gap is 0.98 eV, and direct. Here k is in the reciprocal axes of the conventional cell."]}, "run_times": {"this_calculation": ["r²SCAN single point, 3 runs (4 atoms): from 4 s (81 k-points) to 6 s (392 k-points) on 4 vCPUs (AMD EPYC), summing to 15 s.", "r²SCAN relaxation, 2 runs (4 atoms): 6 s (100 k-points, 7 steps) and 7 s (392 k-points, 2 steps) on 4 vCPUs (AMD EPYC).", "HSEsol relaxation (4 atoms, 81 k-points, 8 steps): 2.5 min on 16 vCPUs (AMD EPYC).", "r²SCAN single point with band energies, 2 runs (4 atoms, 242 k-points): 6 s (bands at 20 k-points) and 10 s (bands at 150 k-points) on 4 vCPUs (AMD EPYC).", "HSEsol single point (4 atoms, 196 k-points): 20 s on 16 vCPUs (AMD EPYC).", "Together these used 49 vCPU-minutes."]}}